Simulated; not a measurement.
{"formula": "BaSrS2", "space_group": "R-3m", "property": "band gap under pressure", "method": {"name": "r²SCAN+rVV10, from cells of slightly less and more volume with the shape and atoms relaxed, at 0 K", "program": "dft", "known_error": "In our tests of r²SCAN on nine mostly stiff crystals without moments, the gap's dE/d ln V was on average 1.0 eV from the measured one and its dE/dP 7 meV per GPa, though a soft crystal's error per GPa can be many times that."}, "notes": ["The remaining notes are on the crystal's structure and ground state.", "The gap in r²SCAN+rVV10 is typically 20 to 30% too narrow, by our tests."], "values": {"gap_slope_with_pressure_meV_per_GPa": -35.8, "gap_slope_with_log_volume_eV": 1.79, "least_direct_gap_slope_with_log_volume_eV": 2.06, "hydrostatic_bulk_modulus_GPa": 50.1}, "structure": {"cell": {"a": 4.382, "c": 21.543}, "sites": [["Ba", "3a", 0, 0, 0], ["Sr", "3b", 0, 0, 0.5], ["S", "6c", 0, 0, 0.2453]], "relaxed_in": "r²SCAN+rVV10", "starting_structure": "a calculated one from the Alexandria database"}, "ground_state": {"method": "r²SCAN+rVV10", "program": "dft", "energy_above_hull_meV_per_atom": 13, "band_gap_eV": 2.59, "magnetic_order": "none"}, "notes_on_the_results": {"notes": ["With 2% less and more volume (steps of 0.02 in ln V), and the shape and atoms relaxed, the pressure changes by +1.04 and −0.96 GPa, which is a bulk modulus of 50.1 GPa. Each 1% of volume changes a by 0.34% and c by 0.31%.", "The r²SCAN+rVV10 gap changes by −37 meV when squeezed and by +35 meV when stretched, so dE/d ln V is 1.79 eV and dE/dP is −35.8 meV per GPa.", "The least direct gap changes by −43 meV when squeezed and by +40 meV when stretched, so its dE/d ln V is 2.06 eV and its dE/dP is −41.2 meV per GPa."]}, "run_times": {"this_property": ["r²SCAN+rVV10 relaxation in a fixed cell, 5 runs (4 atoms, 392 k-points): from 10 s to 11 s (both of those: 1 step) on 4 vCPUs (AMD EPYC), summing to 54 s.", "r²SCAN+rVV10 single point with band energies, 3 runs (4 atoms, 108 k-points, bands at 39 k-points): 7 to 8 s each on 4 vCPUs (AMD EPYC), summing to 23 s.", "Together these used 5.1 vCPU-minutes."]}}